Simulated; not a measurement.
{"conductor": "Al3Sc (L12)", "grain_boundary": "asymmetric 54.0° boundary (-2 -11 8)/(-4 -1 2) (Σ63)", "series": ["Asymmetric high-angle grain boundaries in Al3Sc (L12)", "The asymmetric 54.0° boundary (-2 -11 8)/(-4 -1 2) (Σ63) in cubic conductors"], "method_of_the_energies": "Plane-wave PAW DFT in our DFT code, at 0 K, without vibrations or spin–orbit coupling. The periodic cell has 432 atoms, and two boundaries about 17 Å apart, which an inversion makes alike. r²SCAN relaxed its atoms (to 0.015 eV/Å, on a coarser mesh, and without the program's test for saddles) and its third vector. The energies are single points on a mesh of 10 k-points in the whole zone, in a single layer along the normal, with a Gaussian smearing of 0.15 eV extrapolated to none, and with the search for lower electronic states on. Those in PBEsol and RPBE are on r²SCAN's structures, scaled evenly to each method's own bulk volume. The plane waves fade out smoothly around 450 eV in r²SCAN, 450 eV in PBEsol and 450 eV in RPBE. The boundary's energy is the excess over the perfect crystal, on the same k-points in the plane, so that much of their error cancels.", "method_of_the_resistance": "Landauer transmission at zero bias between two semi-infinite perfect crystals, from plane-wave PAW DFT in our DFT code, in r²SCAN, PBEsol and LAK (the meta-GGA of Lebeda, Aschebrock and Kümmel), all on one structure. The junction's potential comes from a slab of 626 atoms, with about 15 Å or more of each crystal, k-points that span 38 Å or more, a Gaussian smearing of 0.1 eV and no search for lower electronic states. Each crystal's potential comes from a bulk run of its own. The plane waves fade out smoothly around 330 eV in r²SCAN, 300 eV in PBEsol and 570 eV in LAK. The conductance per area, G, is averaged over the electrons' energies at 300 K, with the atoms at rest, and is summed over 26 inequivalent k-points in r²SCAN, on a fixed mesh of 8×6. With G₁ and G₂ the perfect crystals' ballistic conductances, the specific resistance is 1/G − (1/G₁ + 1/G₂)/2, a formula that takes the arriving electrons' directions to be randomised. 1 fΩ m² is 10⁻¹⁵ Ω m². The junction is one boundary of the periodic cell, cut midway to the next on each side, and not relaxed again. The program's second, refined self-consistent run was left out.", "structure_found_by": "Learned potentials only proposed the structures. 4 independent searches, and one more from their best, made 8,350 trials on the learned NEP89 and PET-MAD-XS, many with annealing, that varied the grains' slide and the boundary's number of atoms, and exchanged unlike atoms, at the crystal's own composition. The learned PET-MAD ranked the best, and another learned potential annealed the lowest again. r²SCAN relaxed 22 candidates, and this is the lowest that ended soundly, as the relaxation's mesh ranked them. No larger repeat was tried, and the search kept the boundary to a layer about 10 Å thick.", "tests": "These tests began from our usual meshes, which have a single layer of k-points along the normal. We tested one randomly drawn high-angle boundary in each of nine conductors, in r²SCAN. Grains about 1.7 times as thick changed the energy by at most 3%. Outside MoSi2, they changed the resistance by 4% in Cu and by under 2% in the rest. In six, 18 Å of each crystal in place of 11, and a finer sum over k-points, each changed the resistance by under 1%. MoSi2's changed by 7% with a longer slab and by 2% with a finer sum. Searches twice as long, from other seeds, changed the energy by at most 1.9% for eight boundaries in elemental metals and eight in compounds, but two of their resistances by 5 and 9%. For one boundary each in CoAl, RhAl, IrAl, NiSi and NiSi2, 22 Å of each crystal in place of 15 changed the resistance by at most 0.4%, though a crystal's potential had strayed by up to 0.5 eV. On 15 ordered grain boundaries in 11 conductors, 25 Å of each crystal in the slab changed the resistance by at most 0.5%. As a second code, SIESTA with TBtrans repeated 21 of our smaller general boundaries and faults in PBEsol, on the same structures and by the same formula. Of those, 9 had guests, and all were drawn at random. Our DFT code's whole resistance differed from SIESTA's by a median 0.9%, and by at most 19%.", "lab_check": "We found no usable measurement of the resistance of a boundary or fault in such a compound. On elemental metals' clean boundaries this method missed its lab check, as in earlier studies, since real polycrystals resisted up to several times as much. These energies haven't been compared with measurements.", "geometry": {"chosen": "At random, from the boundaries with unlike planes on the two sides that fit a small periodic cell, are turned by over 15° and lie over 10° from a symmetric one, leaving out those near Σ3 to Σ11. It stands for a general boundary, but isn't a draw from a real film's.", "lower grain": {"plane": "(-2 -11 8)", "along_x": "[-1 -2 -3]"}, "upper grain": {"plane": "(-4 -1 2)", "along_x": "[-1 -2 -3]"}, "disorientation_deg": 54.0, "that_smallest_equivalent_rotation's_axis_from_the_boundary's_normal_deg": 26, "sigma": 63, "largest_strain_of_either_grain_in_the_plane_percent": 0.0, "r²SCAN_lattice_constants_A": [4.087, 4.087, 4.087]}, "energy_J_m2": {"r²SCAN": 1.17, "PBEsol": 1.13, "RPBE": 0.97}, "resistance": {"r²SCAN": {"specific_resistance_fOhm_m2": 1.92, "conductance_per_fOhm_m2": 0.271, "perfect_crystal's_ballistic_conductance_per_fOhm_m2": {"lower grain": 0.562, "upper grain": 0.57}, "percent_of_channels_reflected": {"lower grain": 51.8, "upper grain": 52.5}, "percent_that_must_reflect_for_want_of_a_channel_at_the_same_wavevector_of_this_cell": {"lower grain": 4.0, "upper grain": 5.0}, "change_in_the_resistance_on_every_other_k_point_percent": 2.6}, "PBEsol": {"specific_resistance_fOhm_m2": 1.9, "conductance_per_fOhm_m2": 0.2732, "perfect_crystal's_ballistic_conductance_per_fOhm_m2": {"lower grain": 0.565, "upper grain": 0.572}, "percent_of_channels_reflected": {"lower grain": 51.7, "upper grain": 52.3}, "percent_that_must_reflect_for_want_of_a_channel_at_the_same_wavevector_of_this_cell": {"lower grain": 4.0, "upper grain": 5.0}, "change_in_the_resistance_on_every_other_k_point_percent": 2.7}, "LAK": {"specific_resistance_fOhm_m2": 1.94, "conductance_per_fOhm_m2": 0.2694, "perfect_crystal's_ballistic_conductance_per_fOhm_m2": {"lower grain": 0.562, "upper grain": 0.57}, "percent_of_channels_reflected": {"lower grain": 52.1, "upper grain": 52.7}, "percent_that_must_reflect_for_want_of_a_channel_at_the_same_wavevector_of_this_cell": {"lower grain": 4.0, "upper grain": 5.0}, "change_in_the_resistance_on_every_other_k_point_percent": 2.5}}, "its_range_across_methods_as_percent_of_their_mean": 2.2, "resistivity_that_one_such_boundary_across_a_line_every_10_nm_would_add_uOhm_cm": {"r²SCAN": 19.2, "PBEsol": 19.0, "LAK": 19.4}, "resistance_over_that_of_a_wall_that_scatters_every_electron_at_random": {"r²SCAN": 1.1, "PBEsol": 1.1, "LAK": 1.1}, "copper_by_the_same_methods": {"of": "the same boundary", "specific_resistance_fOhm_m2": {"r²SCAN": 0.191, "PBEsol": 0.19, "LAK": 0.199}, "this_one's_over_that": {"r²SCAN": 10, "PBEsol": 10, "LAK": 9.7}}, "another_form_of_this_boundary": {"about": "In r²SCAN, the highest form on which one of the searches ended, as the relaxation's mesh ranked them.", "energy_J_m2": 1.17, "specific_resistance_fOhm_m2": 1.9}, "the_boundary": {"about": "In r²SCAN, against the perfect crystal with as many atoms. An atom is disturbed if its dozen or so nearest neighbours lie, as a root mean square, over 0.29 Å from their places on either side, where one of the wrong element counts as missing.", "repeat's_area_A2": 229.6, "excess_volume_A3_per_A2": 0.49, "disturbed_atoms_per_nm2": 30.5, "thickness_of_their_layer_A": 8.1, "change_in_pairs_within_3.49_A_per_nm2": {"Al–Al": -7.0, "Al–Sc": -9.6, "Sc–Sc": 1.3}, "shortest_distances_A": {"Al–Al": {"here": 2.51, "in_the_bulk": 2.89}, "Al–Sc": {"here": 2.71, "in_the_bulk": 2.89}, "Sc–Sc": {"here": 3.17, "in_the_bulk": 4.09}}, "roomiest_hole's_distance_to_its_atoms_A": {"here": 2.45, "in_the_bulk": 2.04}}, "structure": {"repeat_in_the_plane_A": [[15.2907, 0.0, 0.0], [7.6453, 15.0152, 0.0]], "lower_crystal": {"fills_the_heights_below_A": -0.074, "vectors_A": [[-15.2907, 0.0, 0.0], [-7.6453, -15.0152, 0.0], [4.3688, 5.5612, 0.2973]], "atoms_A": [["Sc", 10.376, 0.834, 0.446], ["Al", 7.645, 0.0, 0.0], ["Al", 8.191, 2.503, 1.338], ["Al", 8.738, 2.224, -1.486]]}, "atoms_between_A": [["Al", 7.645, 0.0, 0.0], ["Al", 0.0, 0.0, 0.0], ["Al", 6.007, 10.293, 0.11], ["Sc", 13.64, 10.301, 0.199], ["Al", 12.022, 5.563, 0.28], ["Al", 4.375, 5.551, 0.305], ["Sc", 10.383, 0.845, 0.388], ["Al", 2.725, 0.827, 0.489], ["Al", 16.378, 11.123, 0.606], ["Al", 8.72, 11.126, 0.613], ["Al", 7.104, 6.389, 0.718], ["Sc", 14.75, 6.396, 0.777], ["Al", 13.119, 1.671, 0.866], ["Al", 5.458, 1.657, 0.921], ["Sc", 19.113, 11.965, 1.002], ["Al", 11.462, 11.957, 1.1], ["Al", 9.83, 7.227, 1.154], ["Al", 17.474, 7.233, 1.207], ["Al", 8.19, 2.49, 1.31], ["Sc", 15.842, 2.503, 1.363], ["Al", 6.559, 12.803, 1.47], ["Al", 14.183, 12.78, 1.537], ["Sc", 4.913, 8.065, 1.599], ["Al", 12.568, 8.081, 1.676], ["Al", 10.921, 3.334, 1.757], ["Al", 3.274, 3.33, 1.824], ["Al", 16.921, 13.631, 1.919], ["Sc", 9.276, 13.632, 1.979], ["Al", 7.643, 8.894, 2.051], ["Al", 15.281, 8.908, 2.121], ["Sc", 6.004, 4.163, 2.234], ["Al", 13.669, 4.181, 2.236], ["Al", 19.671, 14.469, 2.333], ["Al", 12.004, 14.429, 2.469], ["Al", 18.029, 9.735, 2.531], ["Sc", 10.362, 9.723, 2.536], ["Al", 8.74, 4.993, 2.602], ["Al", 16.375, 5.001, 2.729], ["Sc", 7.086, 0.255, 2.851], ["Al", 14.764, 0.3, 2.864], ["Al", 5.501, 10.58, 2.894], ["Sc", 11.472, 5.85, 3.081], ["Al", 13.096, 10.564, 3.083], ["Al", 3.829, 5.853, 3.147], ["Al", 9.832, 1.11, 3.227], ["Al", 2.169, 1.106, 3.365], ["Sc", 15.836, 11.385, 3.451], ["Al", 8.209, 11.41, 3.478], ["Al", 6.525, 6.684, 3.535], ["Al", 14.2, 6.691, 3.591], ["Sc", 12.579, 1.963, 3.683], ["Al", 4.898, 1.916, 3.759], ["Al", 18.565, 12.264, 3.797], ["Al", 9.265, 7.491, 3.946], ["Al", 10.934, 12.2, 3.968], ["Sc", 16.921, 7.51, 4.019], ["Al", 7.642, 2.735, 4.145], ["Al", 15.292, 2.803, 4.233], ["Sc", 21.321, 13.094, 4.3], ["Al", 13.648, 13.009, 4.443], ["Al", 4.369, 8.345, 4.484], ["Al", 12.009, 8.357, 4.507], ["Al", 10.392, 3.624, 4.559], ["Sc", 2.742, 3.635, 4.664], ["Al", 16.349, 13.886, 4.769], ["Al", 8.71, 13.897, 4.857], ["Sc", 7.114, 9.158, 4.884], ["Al", 14.748, 9.188, 5.03], ["Al", 5.454, 4.437, 5.041], ["Al", 13.132, 4.49, 5.045], ["Al", 19.128, 14.761, 5.113], ["Al", 9.832, 9.971, 5.336], ["Sc", 8.159, 5.226, 5.346], ["Sc", 11.44, 14.697, 5.354], ["Al", 17.528, 9.953, 5.401], ["Al", 20.192, 10.844, 5.497], ["Al", 15.85, 5.292, 5.573], ["Al", 14.182, 0.603, 5.735], ["Al", 6.562, 0.521, 5.736], ["Al", 10.874, 6.135, 5.887], ["Al", 3.34, 6.197, 6.025], ["Sc", 9.322, 1.4, 6.065], ["Sc", 12.559, 10.732, 6.17], ["Al", 1.544, 1.501, 6.217], ["Sc", 13.65, 6.954, 6.409], ["Al", 15.347, 11.599, 6.412], ["Al", 12.038, 2.311, 6.437], ["Al", 5.938, 7.006, 6.446], ["Al", 7.488, 11.507, 6.557], ["Sc", 18.01, 12.556, 6.569], ["Al", 4.395, 2.235, 6.583], ["Al", 10.194, 12.373, 6.713], ["Al", 8.716, 7.627, 6.724], ["Al", 16.51, 7.718, 6.861], ["Al", 7.154, 2.978, 7.037], ["Al", 20.755, 13.187, 7.163], ["Al", 13.393, 13.295, 7.223], ["Sc", 14.642, 3.228, 7.242], ["Al", 9.785, 3.995, 7.426], ["Al", 2.142, 4.082, 7.584], ["Al", 15.921, 14.232, 7.695], ["Sc", 8.109, 14.199, 7.709], ["Al", 12.318, 4.947, 7.744], ["Al", 11.082, 0.126, 7.834], ["Sc", 5.01, 4.702, 7.861], ["Al", 19.66, 10.594, 7.938], ["Al", 7.693, 5.477, 8.0], ["Al", 3.102, 0.285, 8.02], ["Al", 6.63, 9.067, 8.093], ["Sc", 9.43, 9.909, 8.1], ["Al", 17.094, 9.976, 8.109], ["Al", 14.434, 8.994, 8.274], ["Al", 11.686, 7.957, 8.572], ["Sc", 6.006, 0.796, 8.707], ["Sc", 19.19, 7.844, 8.779], ["Al", 8.828, 1.814, 9.101], ["Sc", 11.564, 2.689, 9.114], ["Sc", 11.504, 12.944, 9.146], ["Al", 3.78, 2.661, 9.184], ["Al", 19.149, 12.903, 9.214], ["Al", 1.185, 1.954, 9.232], ["Al", 8.943, 7.285, 9.377], ["Al", 16.563, 12.202, 9.383], ["Al", 16.512, 6.984, 9.396], ["Al", 13.813, 11.34, 9.603], ["Al", 8.931, 12.127, 9.618], ["Al", 13.864, 1.099, 9.636], ["Sc", 13.786, 6.296, 9.778], ["Al", 6.138, 6.414, 9.845], ["Sc", 6.233, 11.378, 9.864], ["Al", 3.328, 5.34, 10.188], ["Al", 11.077, 5.361, 10.195], ["Al", 11.13, 10.424, 10.28], ["Al", 18.701, 10.412, 10.395], ["Al", 10.978, 0.34, 10.448], ["Al", 15.982, 4.491, 10.46], ["Al", 3.511, 0.375, 10.568], ["Sc", 8.314, 4.595, 10.62], ["Al", 15.926, 14.584, 10.642], ["Al", 8.333, 9.632, 10.725], ["Sc", 15.95, 9.652, 10.752], ["Sc", 8.381, 14.561, 10.848], ["Al", 5.577, 3.67, 11.041], ["Al", 13.342, 3.71, 11.048], ["Al", 13.265, 8.788, 11.098], ["Al", 5.596, 8.778, 11.121], ["Al", 13.3, 13.819, 11.167], ["Al", 20.908, 13.804, 11.215], ["Sc", 10.57, 7.919, 11.54], ["Al", 18.165, 7.898, 11.553], ["Al", 10.465, 2.908, 11.62], ["Al", 10.529, 12.905, 11.752], ["Sc", 2.806, 2.89, 11.76], ["Sc", 18.158, 12.912, 11.778], ["Al", 7.717, 2.031, 11.88], ["Al", 15.406, 7.095, 12.019], ["Al", 7.794, 7.107, 12.031], ["Al", 15.415, 2.067, 12.038], ["Al", 15.413, 12.132, 12.04], ["Al", 7.773, 12.106, 12.16], ["Al", 12.71, 6.239, 12.451], ["Sc", 12.707, 1.271, 12.494], ["Sc", 12.728, 11.266, 12.505], ["Sc", 5.055, 6.247, 12.508], ["Al", 5.102, 1.277, 12.54], ["Al", 20.364, 11.263, 12.559], ["Al", 17.599, 5.429, 12.901], ["Al", 9.958, 5.433, 12.909], ["Al", 9.984, 10.416, 12.97], ["Al", 9.939, 0.424, 12.99], ["Al", 17.599, 10.418, 12.994], ["Al", 2.308, 0.414, 13.061], ["Al", 7.243, 4.591, 13.351], ["Sc", 14.893, 4.579, 13.354], ["Al", 14.87, 9.592, 13.396], ["Sc", 7.239, 9.589, 13.412], ["Sc", 14.893, 14.593, 13.436], ["Al", 22.523, 14.604, 13.466], ["Al", 12.151, 3.766, 13.804], ["Al", 12.165, 8.754, 13.825], ["Al", 4.508, 8.759, 13.828], ["Al", 4.514, 3.751, 13.846], ["Al", 12.17, 13.775, 13.878], ["Al", 19.819, 13.778, 13.898], ["Sc", 9.405, 2.928, 14.265], ["Sc", 17.066, 7.923, 14.271], ["Al", 9.437, 7.93, 14.275], ["Al", 1.761, 2.928, 14.329], ["Al", 17.051, 12.937, 14.356], ["Sc", 9.428, 12.932, 14.367], ["Al", 14.335, 7.091, 14.715], ["Al", 6.688, 2.086, 14.723], ["Al", 6.698, 7.089, 14.727], ["Al", 14.328, 2.089, 14.739], ["Al", 14.336, 12.092, 14.768], ["Al", 6.693, 12.089, 14.794], ["Sc", 11.604, 6.26, 15.169], ["Al", 3.961, 6.26, 15.177], ["Al", 11.608, 1.261, 15.182], ["Sc", 19.249, 11.257, 15.214], ["Al", 11.616, 11.256, 15.215], ["Sc", 3.956, 1.259, 15.236], ["Al", 8.874, 5.432, 15.605], ["Al", 16.521, 5.432, 15.613], ["Al", 8.865, 0.423, 15.647], ["Al", 8.885, 10.419, 15.664], ["Al", 16.516, 10.42, 15.666], ["Al", 1.226, 0.41, 15.693], ["Al", 13.788, 4.59, 16.046], ["Sc", 6.153, 4.584, 16.055], ["Sc", 13.787, 9.591, 16.1], ["Al", 6.147, 9.587, 16.103], ["Al", 13.785, 14.591, 16.111], ["Sc", 21.436, 14.591, 16.12], ["Al", 11.056, 3.76, 16.494], ["Al", 3.419, 3.757, 16.536], ["Al", 11.06, 8.758, 16.539], ["Al", 18.705, 8.758, 16.539], ["Al", 18.701, 13.759, 16.543], ["Al", 11.064, 13.756, 16.584]], "upper_crystal": {"fills_the_heights_above_A": 16.762, "vectors_A": [[-7.6453, -5.0051, 0.0], [7.6454, -5.0051, 0.0], [2.1844, 3.3367, 0.8918]], "atoms_A": [["Sc", 13.79, 9.592, 16.093], ["Al", 11.06, 8.758, 16.539], ["Al", 11.606, 11.261, 15.201], ["Al", 12.152, 8.758, 13.864]]}}, "run_times": ["r²SCAN relaxation of the bulk, in our DFT code (4 atoms): 6 s on 16 vCPUs (AMD EPYC).", "search for the boundary's low forms, on the learned potentials NEP89, PET-MAD-XS and PET-MAD, 5 runs: 10,277 to 10,367 s each on 32 vCPUs (AMD EPYC).", "anneals by molecular dynamics, and relaxations with a learned potential, and not DFT, 3 runs (408 to 440 atoms): 690 to 884 s each on one shared H100.", "r²SCAN relaxation of a form of the boundary, in our DFT code, 21 runs (408 to 440 atoms): 14 to 24 s each on one H100.", "r²SCAN single points of the grains' perfect crystals, in our DFT code, 2 runs (4 atoms): 17 to 20 s each on one H100.", "r²SCAN relaxation of a form of the boundary, in our DFT code (408 atoms): 529 s on 16 vCPUs (Intel Xeon 6975P-C).", "r²SCAN single point of the bicrystal, in our DFT code, 2 runs (432 to 440 atoms): 68 s each on one H100.", "PBEsol relaxation of the bulk, in our DFT code (4 atoms): 6 s on 16 vCPUs (AMD EPYC).", "PBEsol single point of the bicrystal, in our DFT code (432 atoms): 25 s on one H100.", "PBEsol single points of the grains' perfect crystals, in our DFT code (4 atoms): 12 s on one H100.", "RPBE relaxation of the bulk, in our DFT code (4 atoms): 6 s on 16 vCPUs (AMD EPYC).", "RPBE single point of the bicrystal, in our DFT code (432 atoms): 49 s on one H100.", "RPBE single points of the grains' perfect crystals, in our DFT code (4 atoms): 16 s on one H100.", "r²SCAN transmission in our DFT code, 2 runs (626 to 630 atoms): 496 to 528 s each on one H100.", "PBEsol transmission in our DFT code (626 atoms): 409 s on one H100.", "LAK transmission in our DFT code (626 atoms): 1,374 s on one H100."]}